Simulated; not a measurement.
{"formula": "Tb2Ir3Ge5", "space_group": "Ibam", "property": "optical response and colour of a metal", "method": {"name": "r²SCAN", "program": "our DFT code", "known_error": "In our tests on 21 metals, its reflectance near 633 nm missed the measured one by 4 percentage points in the median, but by 19 to 28 in copper, TiN and AuAl₂, and in an earlier test by 38 in VN."}, "notes": ["The spectrum is that of independent particles, without local fields or spin–orbit coupling. The free electrons' damping isn't calculated, but taken as 0.1 eV. The transitions between bands are smeared by 0.1 eV, and their lifetimes, which would smooth peaks and dips, are left out.", "A reflectance is a flat surface's at normal incidence, and the colour is that of its mirror reflection in daylight. They and ε are means over polarisations. The film is free-standing and has that mean ε, and the sunlight is AM1.5G. The sphere is far smaller than the wavelength, and a value for a range is a mean over photon energy.", "The 4f electrons of Tb are held in the core, so every transition from or to them is missing.", "The lowest plasmon is taken as the first energy at which ε₁ rises through zero with an ε₂ under 2, or under 5 if that zero is sharp. The strongest peak of energy loss can lie far higher. Over 8 eV ε₁ often grazes zero, so the plasmon can be many eV wide, and another zero could have counted. Its energy hasn't been tested against measurement.", "The remaining notes are on the crystal's structure and ground state.", "Tb is calculated as trivalent, with its 4f electrons held in the core, so their moment and levels are left out. Its PAW file is pslibrary's, regenerated with an added f projector that was set by agreement with VASP.", "The ground state's values with spin–orbit coupling are our DFT code's without it, plus the changes that VASP finds in r²SCAN, since our DFT code can't add it with our PAW files that hold 4f electrons in the core."], "structure": {"cell": {"a": 10.192, "b": 11.722, "c": 6.007}, "sites": [["Tb", "8j", 0.2257, 0.3663, 0], ["Ir", "4a", 0, 0, 0.25], ["Ir", "8j", 0.1115, 0.642, 0], ["Ge", "4b", 0.5, 0, 0.25], ["Ge", "8g", 0, 0.2239, 0.25], ["Ge", "8j", 0.1612, 0.0987, 0]], "relaxed_in": "r²SCAN", "starting_structure": "a calculated one from the Materials Project"}, "values": {"unscreened_plasma_energy_of_free_electrons_eV": 2.57, "least_unscreened_plasma_energy_over_polarisations_eV": 2.51, "polarisation_of_plasmon_and_onset": "none, as they are those of the mean ε", "lowest_plasmon_eV": 18.13, "interband_onset_eV": null, "reflectance_percent": {"450 nm": 43, "550 nm": 42, "633 nm": 42, "650 nm": 43}, "permittivity_at_633_nm": {"ε1": 5.7, "ε2": 13}, "interband_ε2": {"0.5 eV": 62, "0.75 eV": 31, "1 eV": 20, "1.25 eV": 19, "1.5 eV": 19, "2 eV": 13, "3 eV": 14, "5 eV": 11}, "colour_CIELAB": {"L*": 71, "a*": 0, "b*": -1, "C*": 1}, "sunlight_absorbed_by_an_opaque_piece_percent": 51, "daylight_through_a_10_nm_film_percent": 31, "width_of_hyperbolic_range_eV": 0.0, "absorption_of_a_small_sphere_in_water_um2_per_um3": {"400 to 700 nm": 12, "700 to 1350 nm": 6.4}, "mean_interband_ε2_from_800_to_2500_nm": 27}, "ground_state": {"method": "r²SCAN", "program": "our DFT code", "energy_above_hull_meV_per_atom": 0, "magnetic_order_without_4f_moments": "none"}, "notes_on_the_results": {"notes": ["The free electrons' plasma energy is 2.57 eV (2.5 along a, 2.5 along b and 2.6 along c). The mean ε₁ first rises through zero at 1.00 eV, but with an ε₂ of 21 that is too damped to count as a plasmon. The lowest zero that is sharp, or has little loss, is the plasmon at 18.13 eV.", "The mean ε₂ of the transitions between bands is already over 1 at 0.3 eV, the lowest energy that is looked at, so no onset is given. A clear window, in which it stays under 1 just above the plasmon, is looked for only where the plasmon lies under 5 eV.", "At 633 nm, depending on the polarisation, it reflects 44% along a, 40% along b and 42% along c, a contrast of 4 points.", "The absorption of a small sphere of it in water has no strong, clear peak between 0.5 and 5 eV, but rises to 42 μm² per μm³ by 5 eV. The sphere's plasmon needs ε₁ near −3.5 and a small ε₂.", "From 6.11 eV to 6.59 eV, ε₁ is negative for one polarisation and positive for another, and that is the widest of several such stretches. But to count as hyperbolic it has to be larger in size than ε₂ in both, and no such range is 0.05 eV wide. Within that stretch it comes nearest at 6.38 eV, where ε is 1.0 + 11i along a, −1.0 + 10i along b and 0.74 + 9.7i along c."]}, "run_times": {"this_property": ["Our DFT code, r²SCAN single point with independent-particle optics (20 atoms, 192 k-points, 300 bands, k·p interpolation between the k-points): 2.1 min on 16 vCPUs (Intel Xeon)."]}}